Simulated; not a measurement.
{"formula": "Ca2LuRuO6", "space_group": "P2_1/c", "property": "magnetic ordering temperature, exchange couplings and magnons", "method": {"name": "r²SCAN linear response, with a classical Monte Carlo", "program": "The DFT code and UppASD 6.0.2", "known_error": "On insulators it came within a fifth of the measured ordering temperature for 10 of 16 in our first test, but within a quarter for only 3 of 11 in a second, where it gave 0.5 to 5 times the measured one."}, "notes": ["The spins are turned slightly, with all the electrons free to relax, and the energy is mapped on E = −Σ J e·e over pairs of unit vectors, so a positive J favours parallel spins.", "The response is on a k-mesh of 72 points, with 212 empty bands and a smearing of 0.05 eV.", "The model leaves out anisotropy, which can hold a collinear order against a small gain.", "The Curie–Weiss temperature is much rougher than an ordering temperature, and can have the wrong sign where couplings compete.", "A coupling's neighbours are the number of such pairs that an atom of its first site has, on average.", "With the same couplings, quantum spins S would have mean-field and Curie–Weiss temperatures (S + 1)/S times as large as these classical ones.", "An element's sites are numbered as they come in the structure.", "The remaining notes are on the crystal's structure and ground state.", "r²SCAN can choose the wrong magnetic order, or give one to a crystal that really has none."], "caution": "Some of these results are doubtful; see the notes after them.", "values": {"neel_temperature_K": null, "mean_field_temperature_K": null, "curie_weiss_temperature_K": -159, "model_keeps_the_order": false, "magnon_bandwidth_meV": null, "mean_spins_with_what_they_induce_μB": {"Ru": 2.93}, "chief_couplings": [{"pair": "Ru–Ru", "distance_Å": 5.51, "neighbours": 2, "spins": "parallel", "J_meV": -2.72}, {"pair": "Ru–Ru", "distance_Å": 5.58, "neighbours": 4, "spins": "opposed", "J_meV": -3.71}, {"pair": "Ru–Ru", "distance_Å": 5.61, "neighbours": 4, "spins": "opposed", "J_meV": -2.38}, {"pair": "Ru–Ru", "distance_Å": 5.71, "neighbours": 2, "spins": "parallel", "J_meV": -4.63}, {"pair": "Ru–Ru", "distance_Å": 7.93, "neighbours": 4, "spins": "parallel", "J_meV": -0.43}]}, "structure": {"cell": {"a": 5.507, "b": 5.71, "c": 9.599, "beta": 124.59}, "sites": [["Ca", "4e", 0.2649, 0.056, 0.7494], ["Lu", "2a", 0, 0, 0], ["Ru", "2d", 0.5, 0, 0.5], ["O", "4e", 0.1609, 0.0386, 0.2651], ["O", "4e", 0.2659, 0.6888, 0.0523], ["O", "4e", 0.3746, 0.2156, 0.0578]], "relaxed_in": "r²SCAN", "starting_structure": "a calculated one from the Open Quantum Materials Database"}, "ground_state": {"method": "r²SCAN", "program": "dft", "energy_above_hull_meV_per_atom": 0, "magnetic_order": "antiferromagnetic"}, "notes_on_the_results": {"notes": ["These values belong to the calculated collinear order, which may well not be the real one, and another order would have others. With no atom moved, an order that alternates from cell to cell lies 1 meV per Ru lower than the order that the search found.", "In this calculation it is an insulator. The moments on O2 (0.12 μB) and O3 (0.10 μB) count as induced, and not as spins.", "All of one atom's couplings add up to: Ru +7.91 meV. In such a sum each counts as positive where it favours this order. The model fades them out between 7 and 14 Å, and each sum is of the faded ones, though the chief couplings are given whole. In the model, parallel spins lie 24 meV per spin above this order, with the structure held.", "Cooled in UppASD, the model ends in a spiral or canted state, 2.9 meV per spin below this order. That gain is 41.9% of the cooled state's energy. In that state the Ru–Ru pairs at 5.58 Å that are opposed in this order have a mean cosine of −0.16, and the Ru–Ru pairs at 5.71 Å that are parallel in this order have a mean cosine of −0.94.", "In a classical Monte Carlo (UppASD) the cooled state orders at 19 K, against 53 K in mean field. Since that state isn't the collinear order that was calculated, neither of its temperatures is given as a value. Couplings from small turns may not hold so far from the calculated order, so they suggest only that turning some spins would lower it. In one direction the order has next to no stiffness, so the Monte Carlo's figure depends much on the shape of the sample that was simulated, and isn't given as a value.", "In our tests this response put near neighbours' couplings up to about 4 meV too far in favour of the order that it started from. With couplings as weak as these, that can decide whether the order is stable, and raise its temperature and its magnons' energies and speeds.", "The remaining notes are on the crystal's structure and ground state.", "Learned potentials relaxed some other structures of this formula and put them higher, and DFT didn't calculate them, so one may still be lower.", "Without a U, the gap in r²SCAN of a compound with moments on an open d shell can be several times too narrow.", "The ground state leaves out spin–orbit coupling, which is strong on Ru, and can change or remove the moments, and with them the order and any gap."]}, "run_times": {"this_property": ["r²SCAN single point (20 atoms, 75 k-points, spin-polarised, light settings): 16 s on 16 vCPUs (AMD EPYC).", "r²SCAN single point with exchange couplings (20 atoms, 72 k-points, spin-polarised): 3.9 min on 16 vCPUs (AMD EPYC).", "UppASD, classical Heisenberg Monte Carlo temperature scan with the model's ground state (2 spins and 86 couplings per cell, supercells of some thousands of spins): 28 s on 16 vCPUs (Intel Xeon).", "Together these used 74 vCPU-minutes."]}}